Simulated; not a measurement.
{"formula": "La2MgIr4P3", "space_group": "P-4m2", "property": "relaxed structure and formation energy", "method": {"name": "r²SCAN", "program": "our DFT code", "known_error": "On compounds other than oxides and halides in our tests, it missed measured formation enthalpies by 0.06 eV per atom and volumes by 1.6% on average. Its competing phases and elements may have used any of our builds. Put on one zero, their energies agreed within 0.13 meV per atom in nine of ten, but about one magnetic run in fifty ended in another state."}, "notes": ["A learned potential took the relaxation's first steps, and DFT finished it. No distortion of lower symmetry was looked for, except any that an order of spins or orbitals brings, so the crystal may be unstable against one.", "The values with spin–orbit coupling rest on a further run, with no atom moved. All the others leave it out. In our tests on six compounds, our DFT code and VASP differed by 0.01 eV per atom on average in the coupling's effect on the formation energy.", "The hull is built from a list of measured and predicted phases of these elements, in the same method. Most of those were relaxed by a learned potential and then loosely by DFT, which in a few left the potential's cell as it was.", "In our tests the cohesive energies of 22 transition metals missed by 0.4 eV per atom on average, and a compound carries its elements' errors in proportion.", "The states at the Fermi level are averaged over about 0.1 eV.", "A label such as Ir1 counts that element's sites, in the structure's order.", "Our list of phases has no other structure of this formula, so none was compared."], "values": {"formation_energy_eV_per_atom": -1.0, "energy_above_hull_meV_per_atom": 73, "cohesive_energy_eV_per_atom": 5.82, "band_gap_eV": 0.0, "states_at_fermi_level_per_eV_per_atom": 0.33, "unenhanced_sommerfeld_coefficient_mJ_per_K2_per_mol_of_atoms": 0.78, "density_g_per_cm3": 11.04, "volume_Å3_per_atom": 17.5, "magnetic_order": "none", "formation_energy_with_spin_orbit_eV_per_atom": -0.983, "band_gap_with_spin_orbit_eV": 0.0, "states_at_fermi_level_with_spin_orbit_per_eV_per_atom": 0.32, "dimensions_of_bonding": 3, "is_polar": false, "nearest_neighbours_Å": {"Ir–P": 2.31, "Mg–Ir": 2.61, "La–Ir": 3.06}, "neighbours": {"La": "8 Ir (4 at 3.06 and 4 at 3.31 Å), 6 P (4 at 3.14 and 2 at 3.37 Å) and 2 Mg at 3.37 Å [LaP₆ trigonal prism; 1 more P at 3.96 Å]", "Mg": "4 Ir at 2.61 Å, 4 P at 2.87 Å and 4 La at 3.37 Å", "Ir1 and Ir2": "4 P at 2.44 Å, 4 Ir at 2.87 Å and 4 La at 3.31 Å [IrP₄ tetrahedron]", "Ir3": "3 P (1 at 2.31 and 2 at 2.61 Å), 2 Mg at 2.61 Å and 4 La at 3.06 Å", "P1": "4 Ir at 2.61 Å, 4 Mg at 2.87 Å and 4 La at 3.37 Å [distorted PIr₄Mg₄La₄ cuboctahedron]", "P2": "5 Ir (1 at 2.31 and 4 at 2.44 Å) and 4 La at 3.14 Å"}, "lowest_mixture_of_other_formulas": [{"formula": "La4Ir8P7", "space_group": "P2_1/m", "share_of_atoms": 0.475, "formation_energy_eV_per_atom": -1.154, "structure_is_by_analogy": true}, {"formula": "LaIrP", "space_group": "P2_13", "share_of_atoms": 0.3, "formation_energy_eV_per_atom": -1.361, "structure_is_from": "Alexandria"}, {"formula": "MgIr", "space_group": "Cmce", "share_of_atoms": 0.125, "formation_energy_eV_per_atom": -0.401, "structure_is_from": "the Materials Project"}, {"formula": "Mg3Ir3P2", "space_group": "Pnma", "share_of_atoms": 0.1, "formation_energy_eV_per_atom": -0.66, "structure_is_by_analogy": true}], "energy_above_that_mixture_meV_per_atom": 73}, "structure": {"cell": {"a": 4.066, "c": 10.59}, "sites": [["La", "2g", 0, 0.5, 0.2535], ["Mg", "1a", 0, 0, 0], ["Ir", "1c", 0.5, 0.5, 0.5], ["Ir", "1d", 0, 0, 0.5], ["Ir", "2g", 0, 0.5, 0.8458], ["P", "1b", 0.5, 0.5, 0], ["P", "2g", 0, 0.5, 0.6275]], "relaxed_in": "r²SCAN", "before_relaxation": {"source": "a calculated one from the Alexandria database", "space_group": "P-4m2", "cell": {"a": 4.087, "c": 10.619}, "sites": [["La", "2g", 0, 0.5, 0.2538], ["Mg", "1a", 0, 0, 0], ["Ir", "1c", 0.5, 0.5, 0.5], ["Ir", "1d", 0, 0, 0.5], ["Ir", "2g", 0, 0.5, 0.8479], ["P", "1b", 0.5, 0.5, 0], ["P", "2g", 0, 0.5, 0.6284]]}}, "notes_on_the_results": {"notes": ["Through its 6 P, La shares faces with 2 La, edges with 2 La, 2 Mg and 9 Ir, and corners with 8 La (La–P–La 129 to 133°), 4 Mg and 10 Ir. Through its 4 P, Mg shares edges with 4 La, 4 Mg and 4 Ir, and corners with 8 La, 4 Mg (Mg–P–Mg 180°) and 8 Ir. Through their 4 P, Ir1 and Ir2 each share edges with 4 La and 4 Ir, and corners with 8 La and 8 Ir (Ir–P–Ir 113 to 124°). Through its 3 P, Ir3 shares edges with 5 La and 2 Mg, and corners with 2 La, 4 Mg and 10 Ir (Ir–P–Ir 102 to 124°).", "The formation energy is relative to double hcp La, hcp Mg, fcc Ir and black P (measured enthalpies usually start from red P or else from white P, which lies higher).", "No lower state came from starting with parallel spins."]}, "run_times": {"relaxation_and_ground_state": ["The learned potential PET-MAD, first guess at the structure, which DFT may not use (10 atoms): 10 s on 4 vCPUs (AMD EPYC).", "Our DFT code, r²SCAN single point, 5 runs (10 atoms): from 11 s (196 k-points, light settings) to 22 s (486 k-points) on 4 vCPUs (AMD EPYC), summing to 87 s.", "Our DFT code, r²SCAN relaxation (10 atoms, 256 k-points, 7 steps): 13 s on 16 vCPUs (AMD EPYC).", "Our DFT code, r²SCAN single point with band energies (10 atoms, 256 k-points, bands at 126 k-points): 14 s on 16 vCPUs (AMD EPYC).", "Our DFT code, r²SCAN single point with density of states (10 atoms, 147 k-points, 1,176-point k-mesh for the density of states): 20 s on 4 vCPUs (AMD EPYC).", "Our DFT code, r²SCAN+SOC single point with density of states (10 atoms, 147 k-points, 1,176-point k-mesh for the density of states): 33 s on 16 vCPUs (AMD EPYC).", "Together these used 24 vCPU-minutes."]}}